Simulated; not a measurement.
{"formula": "Cu3B7O13Cl", "space_group": "F-43c", "property": "core-level shift in X-ray photoemission", "of": {"line": "B 1s", "reference": "ZrB₂, in space group 191"}, "method": {"name": "r²SCAN without spin–orbit coupling, with a core electron taken out of one atom in a supercell of 48 atoms, and the valence electrons relaxed (ΔSCF). Our own script subtracts the reference crystal's result", "program": "VASP 6.6.1, with our DFT code and pydefect 0.10.1 for a charged supercell's images", "known_error": "Our only tests on magnets were ten lines of Fe, Co, Ni, NiO, Co₃Sn₂S₂, CuBi₂O₄ and VN (to which r²SCAN gives moments), of which divalent Cu's lay 1.5 eV below the measured one, and the others from 0.7 below to 0.4 above, while in ionic oxides without moments most lines were about 1 eV too high."}, "notes": ["The spins were started in the crystal's antiferromagnetic order. The reference, ZrB₂, is calculated with no moments allowed, so any shift includes what the moments themselves do.", "The hole leaves the supercell charged. The screening part includes a correction of +0.72 eV for its periodic images, with the electrons' permittivity of 3.8 that our DFT code gives in PBEsol+U.", "Counted from the valence band's top, as the known error's measurements of such crystals are too, a shift tells as much of that top as of the atom's charge. Counted from the Fermi level, as most spectra are, the line would lie higher by up to that top's real distance from the conduction band. The top is r²SCAN's, whose error differs between kinds of state, so a small shift between two crystals with unlike tops may be the functional's.", "The sites of B are numbered as the structure lists them, and a value without a site is the mean over its atoms.", "A positive shift is a higher binding energy than the reference's. The initial-state part is from the level's depth in the ground state, and the screening part is positive where the hole is screened less well than in the reference. Satellites, vibrations and surfaces are left out.", "The level's depth is from the crystal's own cell, and the screening part from two runs of the supercell with the same settings, with the hole and without. There the hole's atom is a species of its own, and the others may have softer PAW files.", "The reference was calculated at its measured structure.", "The remaining notes are on the crystal's structure and ground state.", "r²SCAN can choose the wrong magnetic order, or give one to a crystal that really has none."], "caution": "The crystal's structure or ground state is in some doubt; see the notes after the results.", "values": {"binding_energy_from_the_valence_band_top_eV": 190.44, "binding_energy_shift_eV": 2.54, "initial_state_part_eV": -0.13, "screening_part_eV": 2.66, "binding_energy_from_the_valence_band_top_by_site_eV": {"B1": 190.34, "B2": 190.51}, "binding_energy_shift_by_site_eV": {"B1": 2.44, "B2": 2.61}, "initial_state_part_by_site_eV": {"B1": -0.28, "B2": -0.01}, "screening_part_by_site_eV": {"B1": 2.72, "B2": 2.62}, "counted_from": "the valence band's top", "reference_counted_from": "the Fermi level"}, "structure": {"cell": {"a": 11.924}, "sites": [["Cu", "24c", 0, 0.25, 0.25], ["B", "24d", 0.25, 0, 0], ["B", "32e", 0.0812, 0.0812, 0.0812], ["O", "8a", 0, 0, 0], ["O", "96h", 0.0172, 0.0995, 0.1804], ["Cl", "8b", 0.25, 0.25, 0.25]], "relaxed_in": "r²SCAN", "starting_structure": "a calculated one from the Materials Cloud three-dimensional crystals database, as copied in the data set Massive Atomic Diversity"}, "ground_state": {"method": "r²SCAN", "program": "our DFT code", "energy_above_hull_meV_per_atom": 0, "magnetic_order": "antiferromagnetic"}, "notes_on_the_results": {"notes": ["The remaining notes are on the crystal's structure and ground state.", "Without a U, the gap in r²SCAN of a compound with moments on an open d shell can be several times too narrow."]}, "run_times": {"this_property": ["Our DFT code, PBEsol+U DFPT permittivity and Born charges with their ground state (48 atoms, 4×4×4 k-mesh, further k-points of its own for the field's response, spin-polarised): 97 s on 16 vCPUs (AMD EPYC).", "pydefect, image-charge correction: 2 s on 4 vCPUs (AMD EPYC).", "Its runs, timed or not, include those on its reference."]}}